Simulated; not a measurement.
{"subject": "Diffusion of one Ru adatom on W(110) with Ag in a quarter of its top layer", "series": ["Adatoms on W(110) with Ag in a quarter of its top layer, in which the adatom changes", "Ru adatoms on W(110), with a solute in a quarter of its top layer, in which the solute changes"], "substrate": "The cell has Ag₄W₆₀ and one adatom, in 10.95 × 10.95 Å at 109°, and is 22.2 Å high. It was cut from the bcc crystal (a = 3.162 Å in r²SCAN+rVV10), with close-packed rows along x, and its lowest 32 atoms are held. The added element's arrangement is a chosen model, p(2×2), and wasn't compared with others, such as mixed, clustered or misfitted ones. The clean slab was relaxed in each semilocal method, also from one random shake, which found nothing lower by over 0.02 eV. No other reconstruction was tried, whatever the real face does.", "method": {"r²SCAN+rVV10": "Plane-wave PAW in the DFT code, with a cutoff of 450 eV (the middle of a smooth one), 3 × 3 k-points centred on Γ, Gaussian smearing of 0.15 eV extrapolated to zero, and a dipole correction. Spin is collinear, with a free moment. Each site and saddle is converged to 0.03 eV/Å on DFT's own forces, and each saddle's DFT curvature along its path is negative or nearly zero, unless a doubt says otherwise. Forces had an SCF tolerance of 1e-6 eV an atom, which is looser than the default. Each energy had the default, and the program's search for lower electronic states.", "PBEsol": "Converged in the same way at its own lattice constant (-0.2%), with a cutoff of 420 eV. Its points began at r²SCAN+rVV10's, and it had no search of its own for other sites or paths.", "RPBE": "Converged in the same way at its own lattice constant (+1.1%), with a cutoff of 420 eV. Its points began at r²SCAN+rVV10's, and it had no search of its own for other sites or paths.", "search": "The learned potential PET-MAD-S v1.6.0 and then PET-OMat-S v1.0.0, corrected to this case's 33 r²SCAN+rVV10 points, proposed the structures. From 14 unlike places it found 2 sites and traced 4 paths between sites, and 2 exchanges with one surface atom, of which DFT followed the lowest if it came within about 0.6 eV of the hops. Every energy here is DFT's, but which sites a saddle joins, and the stability of each point in other directions, rest on that corrected potential.", "left_out": "The energies have no zero-point or thermal part, and no spin–orbit coupling. The cell is neutral, and the surface has no defects but those named."}, "known_errors": ["No measurement on a strained, capped, alloyed or partly covered metal was compared. Against 87 measured barriers on flat faces, mostly of metals, r²SCAN+rVV10's median error is 26% (0.08 eV), more often too high than too low, which misses our mark of 20%. Between cases that share an adatom or a substrate and differ by over 0.1 eV, it has the right order in 169 of 186 pairs, with a mean error of 47% of the mean difference. The measurements have errors too, and those of different laboratories sometimes differ severalfold. On the 67 that all three have, the median errors are 25% in r²SCAN+rVV10, 26% in PBEsol and 19% in RPBE.", "Against 26 measured adsorption energies of metal atoms, nearly all on metals, r²SCAN+rVV10's median error is 26% (0.53 eV; always guessing the measured median gives 15%), and it binds too strongly in 21. That misses our mark of 10%.", "A harder search from other starts, begun on another potential, was made for 24 random cases of this sort. It changed none of 31 barriers by over 0.03 eV, and 2 more had a value in only one of the searches. Rearranged structures are only met by chance, and it met one over 0.1 eV below the usual search's lowest in 1 of those cases. In one its lowest site was 1.6 eV (20%) higher.", "In 15 random cases on flat metals, two more layers with a finer k-mesh and more vacuum changed barriers by a mean of 0.01 eV (2% of their mean size) and at most 0.03 eV, and adsorption energies by a mean of 0.04 eV (1% or less of their mean size) and at most 0.14 eV. In 1 case the larger cell gave no barrier. In one more the two cells' lowest sites were unlike structures, 2.8 eV apart.", "In 11 random cases on flat metals, a wider cell changed barriers by a mean of 0.01 eV (3% of their mean size) and at most 0.07 eV, and adsorption energies by a mean of 0.04 eV (1% of their mean size) and at most 0.11 eV. In one more the two cells' lowest sites were unlike structures, 1.1 eV apart."], "meanings": "An adsorption energy is from the clean slab and the free atom, and is negative where the atom binds. A barrier for hopping is the highest saddle on the lowest route that was found from the adatom's lowest site to a copy of it, less that site's energy. A structure counts as rearranged, and not as a site, if an atom of the slab has left its place, or if the adatom lies over 2 Å below where it would touch the slab from above (by covalent radii). In an exchange the adatom takes a surface atom's place, and that atom becomes the adatom. Its barrier also counts from the lowest site.", "energies_eV": {"barrier for hopping, in the easiest direction": {"r²SCAN+rVV10": 2.115, "PBEsol": 2.123, "RPBE": 2.073}, "barrier for exchange with a surface atom": {"r²SCAN+rVV10": 1.557, "PBEsol": 1.625, "RPBE": 1.309}, "adsorption energy": {"r²SCAN+rVV10": -6.746, "PBEsol": -7.657, "RPBE": -6.258}, "energy after an exchange, from the adatom's lowest site": {"r²SCAN+rVV10": -0.916}}, "agreement_between_methods": ["The barrier for hopping spans 0.050 eV among these 3 methods, or 2% of their mean size.", "The adsorption energy spans 1.399 eV among these 3 methods, or 20% of their mean size.", "Of the easiest hop and exchange, exchange is lower in r²SCAN+rVV10, PBEsol and RPBE.", "They agree on the sign of each energy that more than one of them gives."], "rates_per_second": {"about": "At 25, 100, 250 and 400 °C, for crossing one copy of that saddle from the site that its barrier counts from, by transition-state theory with no tunnelling or recrossing. Every method takes r²SCAN+rVV10's prefactors, which treat the adatom alone, on a held slab, as a quantum harmonic oscillator. The prefactors haven't been checked against measurements, and an error of 0.1 eV in a barrier changes a rate 49-fold at 25 °C and 5.6-fold at 400 °C.", "hopping, in the easiest direction": {"prefactor": "4.4e12, 4.4e12, 4.3e12, 4.3e12 (from vibrations of 3.3, 3.7 and 7.2 THz at the site, and 3.6 and 5.7 THz across the saddle)", "r²SCAN+rVV10": "7.9e-24, 1.2e-16, 1.8e-8, 6.3e-4", "PBEsol": "5.8e-24, 9.3e-17, 1.5e-8, 5.5e-4", "RPBE": "4.0e-23, 4.4e-16, 4.6e-8, 1.3e-3", "fastest_over_slowest": "7, 4.7, 3, 2.4"}, "exchange with a surface atom": {"prefactor": "4.4e12, 4.4e12, 4.3e12, 4.3e12 (assumed to be that for hopping in the easiest direction, so these rates may be tenfold off or more)", "r²SCAN+rVV10": "2.1e-14, 4.1e-9, 4.3e-3, 9.5e0", "PBEsol": "1.5e-15, 5.0e-10, 9.6e-4, 2.9e0", "RPBE": "3.3e-10, 9.2e-6, 1.1e0, 6.8e2", "fastest_over_slowest": "2.2e5, 1.9e4, 1.1e3, 2.3e2"}}, "routes_in_r²SCAN+rVV10": {"barrier for hopping, in the easiest direction": "Routes of this height span the whole plane. On the corrected potential one of them has 2 moves, of 2.3 and 3.2 Å, and advances by (5.5, 0.0) Å.", "barrier for exchange with a surface atom": "On the corrected potential the Ag atom that is pushed out ends 5.5 Å from where the adatom was."}, "sites_and_saddles_in_r²SCAN+rVV10": {"lowest site": {"place": "0.3 Å from a threefold site", "nearest_neighbours_A": "2 W at 2.42, 1 W at 2.56", "height_over_the_clean_slab's_outermost_atom_A": 1.31, "most_displaced_atom_of_the_slab": "Ag, by 0.29 Å", "adatom's_Bader_charge_e": -0.61, "adatom's_Hirshfeld_moment_muB": 0.0, "change_in_the_work_function_eV": -0.3, "atoms_around_the_adatom_A": "Ru 0.00 0.00 0.00; W -0.55 -1.56 -1.76; W 1.29 1.04 -1.76; W -1.54 1.09 -1.73; Ag 2.17 -1.54 -1.02; Ag 0.35 3.66 -1.36; Ag -3.34 -1.55 -1.36; W 0.36 -0.25 -3.91"}, "saddle of the hop": {"energy_over_the_lowest_site_eV": 2.115, "place": "0.4 Å from a short bridge", "nearest_neighbours_A": "1 W at 2.25", "height_over_the_clean_slab's_outermost_atom_A": 1.58, "most_displaced_atom_of_the_slab": "Ag, by 0.24 Å", "adatom's_Bader_charge_e": -0.23, "adatom's_Hirshfeld_moment_muB": 1.48, "cell's_moment_muB": 1.36, "change_in_the_work_function_eV": -0.36, "adatom's_rough_share_of_the_motion_along_the_path": 0.9, "atoms_around_the_adatom_A": "Ru 0.00 0.00 0.00; W 0.95 -0.03 -2.04; Ag -1.97 -0.04 -1.67; W 0.07 2.55 -1.98; W -0.86 -2.54 -2.04; W 1.90 -2.60 -2.01; Ag 3.66 -0.03 -1.55"}, "saddle of the exchange": {"energy_over_the_lowest_site_eV": 1.557, "nearest_neighbours_A": "2 W at 2.36", "height_over_the_clean_slab's_outermost_atom_A": 1.12, "most_displaced_atom_of_the_slab": "Ag, by 2.23 Å, with its neighbours 2 W at 2.70, 1 Ru at 2.72 Å", "adatom's_Bader_charge_e": -0.36, "adatom's_Hirshfeld_moment_muB": 0.74, "cell's_moment_muB": 0.73, "change_in_the_work_function_eV": -0.34, "adatom's_rough_share_of_the_motion_along_the_path": 0.53, "atoms_around_the_adatom_A": "Ru 0.00 0.00 0.00; W -0.09 -1.77 -1.55; W 1.64 0.67 -1.55; Ag -2.19 1.55 0.48; W 2.73 -1.93 -1.54; W -2.75 -1.95 -1.56; W 0.92 3.25 -1.56; W 0.87 -0.62 -3.74; W -3.60 0.59 -1.62; W -1.75 3.20 -1.62; W 0.01 1.95 -3.70; W -1.83 -0.66 -3.70"}, "end of the exchange": {"energy_over_the_lowest_site_eV": -0.916, "nearest_neighbours_A": "2 W at 2.63, 2 W at 2.65, 2 W at 2.66, 1 W at 3.03, 1 W at 3.04", "height_over_the_clean_slab's_outermost_atom_A": -0.52, "most_displaced_atom_of_the_slab": "Ag, by 3.36 Å, with its neighbours 1 W at 2.76, 2 W at 2.79 Å", "place": "in the place of the atom that it pushed out", "adatom's_Bader_charge_e": -0.71, "adatom's_Hirshfeld_moment_muB": 0.0, "change_in_the_work_function_eV": -0.38, "atoms_around_the_adatom_A": "Ru 0.00 0.00 0.00; W 0.92 1.31 -2.09; W -0.93 -1.31 -2.09; W -2.65 -0.02 0.08; W -0.86 2.51 0.08; W 0.89 -2.50 0.07; W 2.66 0.00 0.07; W 1.81 -1.28 -2.07; W -1.82 1.29 -2.07; W -1.83 -2.58 0.07; W 1.82 2.59 0.07; Ag -2.34 1.65 2.29"}, "other site 1": {"energy_over_the_lowest_site_eV": 0.616, "place": "0.2 Å from a long bridge (the lattice's own site)", "nearest_neighbours_A": "1 W at 2.34, 1 Ag at 2.56, 2 W at 2.60", "height_over_the_clean_slab's_outermost_atom_A": 1.28, "most_displaced_atom_of_the_slab": "Ag, by 0.63 Å", "adatom's_Bader_charge_e": -0.55, "adatom's_Hirshfeld_moment_muB": 0.0, "change_in_the_work_function_eV": -0.31, "atoms_around_the_adatom_A": "Ru 0.00 0.00 0.00; W 0.90 1.28 -1.74; Ag -1.37 -1.93 -0.96; W 1.37 -1.45 -1.67; W -1.83 0.81 -1.67; W -0.13 -0.18 -3.88; W 3.59 1.14 -1.77; W -0.12 3.77 -1.77"}}, "clean_surface": {"work_function_eV": {"r²SCAN+rVV10": 4.97, "PBEsol": 4.92, "RPBE": 4.68}, "top_layer's_d_band_centre_from_the_Fermi_level_eV": {"r²SCAN+rVV10": {"Ag": -4.46, "W": 0.01}}}, "free_atom": {"moment_muB": {"r²SCAN+rVV10": 4.0, "PBEsol": 4.0, "RPBE": 4.0}}, "run_times": ["r²SCAN+rVV10 relaxation of a bulk metal in the DFT code (1 atoms): 9 s on 8 vCPUs (AMD EPYC).", "r²SCAN+rVV10 relaxation of a clean slab (64 atoms): 415 s on 16 vCPUs (AMD EPYC).", "search for sites and paths on the learned potential PET-MAD-S v1.6.0 (65 atoms): 792 s on 8 vCPUs (AMD EPYC).", "r²SCAN+rVV10 single points that steer the search in the DFT code, 11 runs (65 atoms): 207 to 1,171 s each on 16 vCPUs (AMD EPYC, AMD EPYC 9755, Intel Xeon, Intel Xeon Platinum 8488C).", "search for sites and paths on the learned potential PET-OMat-S v1.0.0, corrected to the DFT points so far (65 atoms): 263 s on 16 vCPUs (AMD EPYC).", "search for sites and paths on the learned potential PET-OMat-S v1.0.0, corrected to the DFT points so far, 2 runs (65 atoms): 229 to 260 s each on 8 vCPUs (AMD EPYC).", "r²SCAN+rVV10 points that settle a minimum, and its search for lower states, in the DFT code, 3 runs (65 atoms): 609 to 872 s each on 16 vCPUs (AMD EPYC, Intel Xeon).", "r²SCAN+rVV10 points that settle a saddle, and its search for lower states, in the DFT code, 2 runs (65 atoms): 653 to 1,059 s each on 16 vCPUs (AMD EPYC, Intel Xeon).", "r²SCAN+rVV10 single point of a clean slab, with the search for lower states, in the DFT code (64 atoms): 972 s on 16 vCPUs (Intel Xeon).", "r²SCAN+rVV10 states of a free atom in the DFT code (1 atoms): 40 s on 8 vCPUs (AMD EPYC).", "r²SCAN+rVV10 single points for the adatom's vibrations in the DFT code, 2 runs (65 atoms): 220 to 1,121 s each on 16 vCPUs (Intel Xeon).", "PBEsol relaxation of a bulk metal in the DFT code (1 atoms): 8 s on 8 vCPUs (AMD EPYC).", "PBEsol relaxation of a clean slab, 2 runs (64 atoms): 48 to 308 s each on 16 vCPUs (AMD EPYC 9755, Intel Xeon).", "PBEsol single point of a clean slab, with the search for lower states, in the DFT code (64 atoms): 488 s on 16 vCPUs (Intel Xeon).", "PBEsol states of a free atom in the DFT code (1 atoms): 14 s on 8 vCPUs (AMD EPYC).", "PBEsol points that settle a minimum, and its search for lower states, in the DFT code (65 atoms): 434 s on 16 vCPUs (Intel Xeon).", "PBEsol points that settle a saddle, and its search for lower states, in the DFT code, 2 runs (65 atoms): 778 to 832 s each on 16 vCPUs (AMD EPYC 9755, Intel Xeon).", "RPBE relaxation of a bulk metal in the DFT code (1 atoms): 7 s on 8 vCPUs (AMD EPYC).", "RPBE relaxation of a clean slab, 2 runs (64 atoms): 33 to 296 s each on 16 vCPUs (AMD EPYC, Intel Xeon).", "RPBE single point of a clean slab, with the search for lower states, in the DFT code (64 atoms): 277 s on 16 vCPUs (AMD EPYC).", "RPBE states of a free atom in the DFT code (1 atoms): 16 s on 8 vCPUs (AMD EPYC).", "RPBE points that settle a minimum, and its search for lower states, in the DFT code (65 atoms): 427 s on 16 vCPUs (AMD EPYC).", "RPBE points that settle a saddle, and its search for lower states, in the DFT code, 2 runs (65 atoms): 790 to 1,271 s each on 16 vCPUs (Intel Xeon)."]}